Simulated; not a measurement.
{"formula": "CsKMoO4", "space_group": "P2_1/m", "property": "band gap", "method": {"name": "HSE06, without phonons or spin–orbit coupling, but for the values that name the coupling", "program": "dft"}, "values": {"band_gap_eV": 6.15, "gap_type": "direct", "valence_top_at": "Γ", "conduction_bottom_at": "Γ", "least_direct_gap_eV": 6.15, "band_gap_with_spin_orbit_eV": 6.15}, "structure": {"cell": {"a": 6.588, "b": 6.501, "c": 7.88, "beta": 108.24}, "sites": [["Cs", "2e", 0.2029, 0.25, 0.4372], ["K", "2e", 0.302, 0.25, 0.9583], ["Mo", "2e", 0.7545, 0.25, 0.8252], ["O", "2e", 0.9206, 0.25, 0.0494], ["O", "2e", 0.9177, 0.25, 0.6837], ["O", "4f", 0.4156, 0.5319, 0.2163]], "relaxed_in": "r²SCAN", "starting_structure": "a calculated one from the Alexandria database"}, "ground_state": {"method": "r²SCAN", "program": "dft", "energy_above_hull_meV_per_atom": 35, "band_gap_eV": 5.06, "magnetic_order": "none"}, "notes_on_the_results": {"notes": ["Spin–orbit coupling doesn't change the gap in r²SCAN on this structure, and so is taken not to change HSE06's."], "on_the_method": {"known_error": "In our tests on 35 oxides of early transition metals to which it gave over 4 eV, HSE06's gap was always wider than the measured one, mostly an edge of absorption, by 1.0 eV on average."}}, "run_times": {"this_property": ["HSE06 single point with band energies (14 atoms, 3×3×3 k-mesh, bands at 7 k-points): 21 s on 16 vCPUs (Intel Xeon).", "r²SCAN+SOC single point with band energies (14 atoms, 30 k-points, with a search for the band edges over many further k-points): 14 s on 16 vCPUs (Intel Xeon).", "Together these used 9.3 vCPU-minutes.", "Of these, the runs added for a study of the band edges with spin–orbit coupling (methods run: r²SCAN+SOC) used 3.7 vCPU-minutes.", "A calculation may also rest on runs that weren't added for it."]}}